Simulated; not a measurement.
{"formula": "MnAmOTe2", "space_group": "C2/m", "property": "Bader charges", "method": {"name": "r²SCAN, with Bader's analysis of the density", "program": "our DFT code", "known_error": "In our tests on over 100 crystals, our DFT code's and VASP's mean charges of an element differed by 0.01 e in the median, and by about 0.3 e at most, in perchlorates, where our DFT code's match a calculation with all the electrons."}, "notes": ["Sites are numbered by element in the order of the structure's list, and are given only where an element's atoms differ by 0.05 e or more.", "A Bader charge is not an oxidation state: in a salt it's usually smaller, and in an alloy it also counts how the atoms share the space.", "Our own script averages the atoms' charges, and gives any maximum of the density on a bond between two like atoms of a non-metal or metalloid to those atoms.", "Electrons between the atoms, as in an electride, count as an atom's unless the density has a maximum there.", "The values leave out spin–orbit coupling.", "The remaining notes are on the crystal's structure and ground state.", "Nearly all the compounds of Am from which the hull is built are copies of like elements' compounds, so a missing competing phase is likelier than usual.", "A partly filled 5f shell has several states in r²SCAN, and a calculation can end in one that is up to 0.1 eV per atom above the lowest, with another gap and another ranking of the magnetic orders. In our tests, r²SCAN's volumes for metals with moments on americium ran from 4 to 15% too large. In our tests against measurement, r²SCAN bound trivalent americium too weakly, by about 0.8 eV for each Am atom, and tetravalent by 0.4. So it can make americium divalent where it really isn't.", "The ground state's moments on americium are the spins alone, without the orbital moments that spin–orbit coupling brings. In trivalent americium, the usual kind, the orbital moment cancels the spin, so americium may really have no moment.", "DFT can miss strong correlation in the 5f bands of americium, so the real states at the Fermi level may be quite different.", "r²SCAN can give a metal moments that are too large, or that the real one lacks, and can choose the wrong order."], "caution": "The crystal's structure or ground state is in some doubt; see the notes after the results.", "values": {"mean_charges_e": {"Mn": 1.08, "Am": 1.71, "O": -1.32, "Te": -0.74}, "charges_of_unlike_sites_e": {"Mn1": 0.89, "Mn2": 1.27, "Te1": -0.85, "Te2": -0.62}, "mean_basin_volumes_Å3": {"Mn": 11.9, "Am": 20.5, "O": 12.7, "Te": 33.4}}, "structure": {"cell": {"a": 12.027, "b": 4.026, "c": 9.255, "beta": 91.71}, "sites": [["Mn", "2a", 0, 0, 0], ["Mn", "2d", 0, 0.5, 0.5], ["Am", "4i", 0.2235, 0, 0.3381], ["O", "4i", 0.3387, 0, 0.55], ["Te", "4i", 0.056, 0, 0.7101], ["Te", "4i", 0.3528, 0, 0.9512]], "relaxed_in": "r²SCAN", "starting_structure": "a guess, made by putting other elements into another crystal's structure, with its cell estimated from like compounds, by learned potentials and a fit to DFT's volumes"}, "ground_state": {"method": "r²SCAN", "program": "our DFT code", "energy_above_hull_meV_per_atom": 55, "magnetic_order": "ferromagnetic"}, "notes_on_the_results": {"notes": ["The remaining notes are on the crystal's structure and ground state.", "Spin–orbit coupling takes the ground state's density of states at the Fermi level from 0.71 to 0.93 per eV per atom. So large a change may come from a sharp peak, and is then unreliable."]}, "run_times": {"this_property": ["Our DFT code, r²SCAN single point with Bader charges (10 atoms, 384 k-points, spin-polarised): 83 s on 16 vCPUs (Intel Xeon)."]}}